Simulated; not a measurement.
{"title": "CF₂ inserting into the Si–O back bond of (*O)₂SiF₂, on α-cristobalite SiO₂(101) with 4.9 F per nm² (after 1 HF)", "sort": "insertion into a back bond", "process": "chemical etching, by neutral molecules or atoms in a vacuum, with no ions, light or solvent", "equation": "(*O)₂SiF₂ + CF₂(g) → (*O)SiF₂–CF₂–*O", "notation": "A star marks an atom that is bound to the rest of the solid, a dot a dangling bond, and (g) one molecule or atom in the gas.", "surface": "α-cristobalite SiO₂(101) with 4.9 F per nm². The surface had already been through (*O)₃SiF + HF(g) → (*O)₂SiF₂ + *OH. Each earlier step gave the lowest such product that a search found, whatever its barrier.", "molecules": ["CF₂, difluorocarbene"], "series": [{"series": "An insertion into one of a surface atom's bonds (the etchant: CF₂; the atom's end groups: F₂; the atom's bonds to the solid: 2; the earlier steps: 1 × HF; the kind of bond: one to the solid)", "what_changes": "the surface and its site", "here": "α-cristobalite SiO₂(101) with 4.9 F per nm²; site 1; (*O)₂SiF₂; bond to *O (a back bond)"}, {"series": "An insertion into one of a surface atom's bonds (the etchant: CF₂; the surface: α-cristobalite SiO₂(101) with 4.9 F per nm²; the site: 1; the atom's end groups at first: F; the kind of bond: one to the solid; the earlier steps' gas: HF)", "what_changes": "the number of earlier steps on that atom", "here": "1, (*O)₂SiF₂, bond to *O (a back bond)"}], "method": {"slab": "The slab was cut from the bulk crystal, with two sheets of tetrahedra. Its lowest layers are held at the bulk's places, and their cut bonds are capped with H. Its top was annealed with the learned potential PET-MAD-S 1.6, and r²SCAN+rVV10 then chose among several forms. For this record DFT relaxed all but the 40 held atoms of the slab's 106 (Si₃₂H₉O₅₆F₉), in a periodic cell of 12.86 by 12.86 Å at 99° (1.63 nm²) that is 25 Å high. The cell's sides and the held atoms' places were set beforehand, with our DFT code, another plane-wave PAW code.", "dft": "Plane-wave PAW DFT in VASP 6.6.1, with a cutoff of 500 eV, the Γ point alone, Gaussian smearing of 0.01 eV and a dipole correction. Each gas is one molecule in a box, at the same cutoff. The PAW datasets are VASP's C_GW_new, F_GW_new, H_GW, O_GW_new and Si, whose projectors are applied in real space on slabs. Structures were converged on r²SCAN+rVV10's own forces, to 0.03 eV/Å unless a doubt says otherwise, by our optimiser, in which a learned potential only chooses the next point. Each energy is then a single point from a fresh start, with its total moment held at a whole number. Where a closed shell on a slab had orbitals that polarise easily, or a narrow gap, a start with opposed moments was tried too, and a triplet if that won, if the gap was narrow or, in r²SCAN+rVV10, if one atom had filled and empty levels close together. A molecule with a small gap was tried at other total moments. Other methods began from r²SCAN+rVV10's moments, and on a slab kept an open shell's total. The lowest state is given, and that search can miss a lower one. The values in HSE06-D3(BJ), rev-vdW-DF2 and RPBE are such single points on r²SCAN+rVV10's structures, and not those methods' own minima or saddles. RPBE has no dispersion term, so can put a state that dispersion binds, as it does a large adsorbed molecule, far too high. Short launches in RPBE start each run, seed its spins, and print the charges of r²SCAN+rVV10's orbitals, which they then hold still. Their energies and forces, of which VASP can warn, aren't used. HSE06's exact exchange is on VASP's coarser grid (PRECFOCK = Fast), which by an estimate puts about 1% of such cases off by 0.02 to 0.05 eV, or over 10% of a small value.", "search": "Paths were searched with the potential PET-MAD (PET-MAD-S 1.6, learned from r²SCAN without spin), with D3(BJ) added. From 2 choices of reacting atoms it relaxed 108 poses with the bonds half made, tried to climb from 14 of them to saddles, and drove the bonds from 10 other starts, and found 8 paths, repeats included. 2 of the lowest paths were then tried in DFT. The record gives one that runs downhill from the gas if there is one, and otherwise the lowest, preferring those without side reactions. Each saddle has a negative curvature in DFT, and was followed down on both sides. A lower path, or another reaction altogether, may exist. Any barrier between the gas and the path's start wasn't searched for in DFT. Beside those counts, a second search from 31 new starts, with another learned potential, offered DFT one further path. The lowest product was also sought by a second search, from new starts.", "clusters": "A value “on a cluster” is the slab's in HSE06-D3(BJ), plus the named method's less HSE06-D3(BJ)'s on CH4F4O2Si2, which is cut from each structure around the reacting atoms, with H on its 4 cut bonds. A gas is its own cluster. Those runs are PySCF's, all-electron and scalar-relativistic (X2C), with density fitting and no counterpoise correction. The functionals are in x2c-TZVPPall with added diffuse functions, and the VV10 and rVV10 terms are evaluated on densities that were converged without them. CCSD(T) is on restricted Hartree–Fock orbitals in x2c-TZVPPall, with a frozen core, and without the empty natural orbitals that MP2 and HSE06 hardly fill. MP2 adds those orbitals and the step to x2c-QZVPPall with diffuse functions, without extrapolating. Whatever the cluster leaves out, such as most of a molecule's binding by dispersion, stays the hybrid's. As a test of the cut, the change from r²SCAN+rVV10 to HSE06-D3(BJ) in the barrier differs by 0.00 eV between cluster and slab, or 1% of that value. In six steps of deposition, ωB97M-V's values on a cluster lay a mean 0.07 eV (6%) from its values on the whole slab in our DFT code, mostly binding more, and 0.19 eV (25%) for one adsorption.", "zero_point_terms": "They are harmonic, from the vibrations of 9 atoms at and around the reacting bonds, with all the others held. DFT's are from central differences of 0.03 Å, which soften the turning of an X–H, so that a free H₂'s or HF's reads up to about 200i cm⁻¹. "}, "known_errors": ["Where 17 saddles from the same search were set against experiments, mostly for small molecules on silicon and metals, r²SCAN+rVV10's energy from the gas was off by 0.38 eV on average (70% of their mean size), and too low in 16. Against seven measured activation energies of eliminations from silanes, halodisilanes and germanes in the gas, r²SCAN+rVV10 with zero-point terms was off by 0.18 eV on average (8%), and missed our mark on the changes between like reactions (0.28 eV off, or about 100% of their mean size). On those molecules ωB97M-V (7%) and CCSD(T) (5%) met our marks. These checks, and any counts of repeated searches, are from calculations in our DFT code, another code. The quickest 26 of 28 steps that were searched afresh in both codes had the same sort of outcome, though in one a search found only a part of the path. Their r²SCAN+rVV10 barriers and other energies differed by a mean 0.018 eV (under 2%), and by at most 0.05 eV but for two reaction energies (0.13 and 0.28 eV), whose searches probably found different products. The other 2 weren't compared.", "In a random 44 steps with a whole barrier, a harder search from another seed moved that by a mean 0.04 eV (3%), and lowered no highest saddle by over 0.05 eV, but in two it found only a barrier 0.3 or 0.5 eV (5 or 48%) higher. Of eight with a partial or stray path, it lowered one by 1.05 eV (75% of those barriers' mean). Of 11 with no barrier, it gave a saddle in one. ", "Energies are electronic ones, extrapolated to no smearing, with no zero-point, thermal or entropy terms and no spin–orbit coupling. They hold for this slab and coverage, and the slab's size wasn't varied for this case.", "A surface that earlier steps prepared may not be in its lowest form. "], "reacting_bonds": {"mechanism_searched": "The bond parts, and CF₂ bridges its two atoms.", "site_and_mechanism": "directly", "bonds_to_form": ["Si81–C107", "O85–C107"], "bonds_to_break": ["Si81–O85"]}, "outcome": "One saddle was found on the path.", "values": [{"quantity": "barrier", "definition": "The energy of the saddle less that of the adsorbed complex. The path itself starts 0.19 eV above the latter, and no barrier between those two was calculated.", "eV": {"r²SCAN+rVV10": 0.49, "CCSD(T) on a cluster": 0.85, "HSE06-D3(BJ)": 0.54, "rev-vdW-DF2": 0.45, "RPBE": 0.71, "ωB97M-V on a cluster": 0.75}, "agreement": "The slab's 3 methods with dispersion span 0.09 eV, or 18% of r²SCAN+rVV10's value.", "zero_point_term_to_add_eV": {"r²SCAN+rVV10": 0.04}}, {"quantity": "saddle's energy from the gas", "definition": "The energy of the saddle less that of the reactants apart. It's negative where the saddle lies below the gas's level.", "eV": {"r²SCAN+rVV10": 0.25, "CCSD(T) on a cluster": 0.67, "HSE06-D3(BJ)": 0.35, "rev-vdW-DF2": 0.26, "RPBE": 0.79, "ωB97M-V on a cluster": 0.56}, "agreement": "The slab's 3 methods with dispersion agree on the sign, and span 0.10 eV, or 40% of r²SCAN+rVV10's value. RPBE, without dispersion, has the same sign as r²SCAN+rVV10.", "zero_point_term_to_add_eV": {"r²SCAN+rVV10": 0.07}}, {"quantity": "reverse barrier", "definition": "The energy of the saddle less that of the path's end.", "eV": {"r²SCAN+rVV10": 1.11, "CCSD(T) on a cluster": 1.11, "HSE06-D3(BJ)": 1.13, "rev-vdW-DF2": 1.05, "RPBE": 0.96, "ωB97M-V on a cluster": 1.09}, "agreement": "The slab's 3 methods with dispersion span 0.08 eV, or 7% of r²SCAN+rVV10's value.", "zero_point_term_to_add_eV": {"r²SCAN+rVV10": -0.05}}, {"quantity": "largest rise", "definition": "Each method's own largest rise from one state to a later one, between the reactants and the products, among the states that it calculated. In r²SCAN+rVV10 it's from the adsorbed complex to the saddle.", "eV": {"r²SCAN+rVV10": 0.49, "CCSD(T) on a cluster": 0.85, "HSE06-D3(BJ)": 0.54, "rev-vdW-DF2": 0.45, "RPBE": 0.79, "ωB97M-V on a cluster": 0.75}, "agreement": "The slab's 3 methods with dispersion span 0.09 eV, or 18% of r²SCAN+rVV10's value.", "zero_point_term_to_add_eV": {"r²SCAN+rVV10": 0.04}}, {"quantity": "adsorption energy", "definition": "The energy of the adsorbed complex less that of the reactants apart. It's negative where the gas binds, before it reacts. Only places near the reacting sites were searched.", "eV": {"r²SCAN+rVV10": -0.24, "CCSD(T) on a cluster": -0.18, "HSE06-D3(BJ)": -0.19, "rev-vdW-DF2": -0.19, "RPBE": 0.09, "ωB97M-V on a cluster": -0.19}, "agreement": "The slab's 3 methods with dispersion agree on the sign, and span 0.05 eV, or 21% of r²SCAN+rVV10's value. RPBE, without dispersion, has the opposite sign to r²SCAN+rVV10.", "zero_point_term_to_add_eV": {"r²SCAN+rVV10": 0.03}}, {"quantity": "reaction energy", "definition": "The energy of the path's end less that of the reactants apart. It's negative where the step releases energy. The product is the minimum in which this path ends, and may not be the lowest.", "eV": {"r²SCAN+rVV10": -0.86, "CCSD(T) on a cluster": -0.44, "HSE06-D3(BJ)": -0.78, "rev-vdW-DF2": -0.8, "RPBE": -0.17, "ωB97M-V on a cluster": -0.52}, "agreement": "The slab's 3 methods with dispersion agree on the sign, and span 0.08 eV, or 9% of r²SCAN+rVV10's value. RPBE, without dispersion, has the same sign as r²SCAN+rVV10.", "zero_point_term_to_add_eV": {"r²SCAN+rVV10": 0.11}}, {"quantity": "reaction energy to the lowest product found", "definition": "The same equation's energy, to the lowest product of a separate search over sites and conformers, which a learned potential proposed and DFT relaxed. No path to that product was calculated. This case's series take this value. Its route or site: directly. In it Si81 is bonded to F101, F105, O78 and C107; O85 is bonded to C107 and Si61; C107 is bonded to F108, O85, F109 and Si81.", "eV": {"r²SCAN+rVV10": -0.92, "HSE06-D3(BJ)": -0.87, "rev-vdW-DF2": -0.86, "RPBE": -0.25}, "agreement": "The slab's 3 methods with dispersion agree on the sign, and span 0.06 eV, or 7% of r²SCAN+rVV10's value. RPBE, without dispersion, has the same sign as r²SCAN+rVV10."}], "rate_constants": {"about": "log₁₀ of rates in s⁻¹ over one saddle at one site, by harmonic transition-state theory. Each takes its method's energies, and r²SCAN+rVV10's quantum vibrations of the atoms that the zero-point terms cover, with those under 50 cm⁻¹ raised to that. The spread is that of the methods with dispersion. It isn't the whole error, since tunnelling, other paths, anharmonic motion and the other atoms' entropy are left out. None is given where a barrier is too low for the theory, or from a molecule that the method binds by under 3kT. They haven't been checked against measurements, and aren't rates of growth or etching.", "tables": [{"of": "From the gas over the saddle. It's for a free site and an ideal gas at 1 Torr, and holds while adsorbed molecules mostly desorb again. None is given where they would mostly fill the site.", "rates": [{"celsius": 25, "log10_per_second": {"r²SCAN+rVV10": -4.9, "CCSD(T) on a cluster": -12.0, "HSE06-D3(BJ)": -6.6, "rev-vdW-DF2": -5.0, "RPBE": -14.1, "ωB97M-V on a cluster": -10.2}, "spread_in_decades": 7.1}, {"celsius": 250, "log10_per_second": {"r²SCAN+rVV10": -2.5, "CCSD(T) on a cluster": -6.6, "HSE06-D3(BJ)": -3.5, "rev-vdW-DF2": -2.6, "RPBE": -7.8, "ωB97M-V on a cluster": -5.5}, "spread_in_decades": 4.1}, {"celsius": 600, "log10_per_second": {"r²SCAN+rVV10": -1.1, "CCSD(T) on a cluster": -3.6, "HSE06-D3(BJ)": -1.7, "rev-vdW-DF2": -1.1, "RPBE": -4.2, "ωB97M-V on a cluster": -2.9}, "spread_in_decades": 2.5}]}, {"of": "From the adsorbed complex over the saddle. The molecule can desorb instead, so this doesn't rank gases by how readily they react.", "rates": [{"celsius": 25, "log10_per_second": {"r²SCAN+rVV10": 1.9, "CCSD(T) on a cluster": -4.2, "HSE06-D3(BJ)": 1.2, "rev-vdW-DF2": 2.7, "RPBE": null, "ωB97M-V on a cluster": -2.4}, "spread_in_decades": 6.9}, {"celsius": 250, "log10_per_second": {"r²SCAN+rVV10": 5.5, "CCSD(T) on a cluster": 2.1, "HSE06-D3(BJ)": 5.1, "rev-vdW-DF2": 5.9, "RPBE": null, "ωB97M-V on a cluster": 3.1}, "spread_in_decades": 3.8}]}, {"of": "Backwards from the path's end over the saddle.", "rates": [{"celsius": 25, "log10_per_second": {"r²SCAN+rVV10": -5.1, "CCSD(T) on a cluster": -5.2, "HSE06-D3(BJ)": -5.6, "rev-vdW-DF2": -4.2, "RPBE": -2.7, "ωB97M-V on a cluster": -4.8}, "spread_in_decades": 1.4}, {"celsius": 250, "log10_per_second": {"r²SCAN+rVV10": 2.7, "CCSD(T) on a cluster": 2.7, "HSE06-D3(BJ)": 2.5, "rev-vdW-DF2": 3.2, "RPBE": 4.1, "ωB97M-V on a cluster": 2.9}, "spread_in_decades": 0.7}, {"celsius": 600, "log10_per_second": {"r²SCAN+rVV10": 6.9, "CCSD(T) on a cluster": 6.9, "HSE06-D3(BJ)": 6.8, "rev-vdW-DF2": 7.2, "RPBE": 7.7, "ωB97M-V on a cluster": 7.0}, "spread_in_decades": 0.4}]}]}, "states": {"about": "All of these are r²SCAN+rVV10's, unless a key names another method. An atom's number is its place in the cell, and a bonded neighbour is any atom within about 1.3 times the sum of the covalent radii, which at a saddle can be a mere contact. Energies count from the surface before the step, with any arriving gas far away. An imaginary wavenumber is from DFT's curvature along a direction that the optimiser's model gave, so its size is roughly a lower limit. Stiff vibrations are the harmonic ones above 1300 cm⁻¹, of the atoms around the reacting bonds alone. A slab's gap and edges are those of the whole thin slab at its k-points, surface states and underside included, so they aren't the material's own. Where a molecule has no bound empty level, its LUMO is a state of its box. The dipole is the whole cell's, and is positive where its positive end is on top. Bader's charges are from VASP's smooth valence density, in basins that critic2 found, and in tests lay up to 0.23 e from those of our DFT code (about 6% of Si's, and 10% of H's). ", "in_order": [{"state": "the surface before the step", "is": "a minimum", "lengths_Å": {"Si81–O85": 1.6}, "bonded_neighbours_Å": {"Si81": "F101 1.57, F105 1.58, O78 1.59, O85 1.60", "O85": "Si81 1.60, Si61 1.61"}, "bader_charges_e": {"Si81": 3.28, "O85": -1.62}, "gap_eV": {"r²SCAN+rVV10": 6.99, "HSE06-D3(BJ)": 8.18}, "band_edges_from_the_vacuum_eV": {"r²SCAN+rVV10": {"highest_filled": -9.26, "lowest_empty": -2.27}, "HSE06-D3(BJ)": {"highest_filled": -10.2, "lowest_empty": -2.02}}, "dipole_e_Å": -0.99, "angles_deg": {"Si81–O85–Si61": 148}}, {"state": "the arriving gas", "is": "a molecule of CF₂", "bonded_neighbours_Å": {"C107": "F109 1.31, F108 1.31"}, "bader_charges_e": {"C107": 1.35}, "homo_lumo_gap_eV": {"r²SCAN+rVV10": 4.25, "HSE06-D3(BJ)": 5.7}}, {"state": "the adsorbed complex", "is": "a minimum off the path, the lowest that was found with the gas whole, which may lie at another site", "energy_eV": -0.24, "lengths_Å": {"C107–F100": 3.01, "C107–Si76": 3.54}, "bonded_neighbours_Å": {"Si76": "F100 1.58, O70 1.61, O65 1.61, O52 1.61", "F100": "Si76 1.58", "C107": "F109 1.30, F108 1.31"}, "bader_charges_e": {"Si76": 3.26, "F100": -0.84, "C107": 1.36, "sum over the atoms from the gas": 0.02}, "gap_eV": {"r²SCAN+rVV10": 4.24, "HSE06-D3(BJ)": 5.7}, "dipole_e_Å": -0.87}, {"state": "the path's start", "is": "a minimum", "energy_eV": -0.05, "lengths_Å": {"Si81–C107": 2.18, "O85–C107": 2.33, "Si81–O85": 1.64}}, {"state": "the saddle", "is": "a saddle", "energy_eV": 0.25, "lengths_Å": {"Si81–C107": 1.9, "O85–C107": 1.61, "Si81–O85": 1.85}, "angles_deg": {"O85–Si81–C107": 51, "Si81–O85–C107": 66}, "stiff_vibrations_per_cm": [1310], "bonded_neighbours_Å": {"Si81": "F101 1.58, F105 1.61, O78 1.63, O85 1.85, C107 1.90", "O85": "C107 1.61, Si61 1.66, Si81 1.85", "C107": "F109 1.32, F108 1.32, O85 1.61, Si81 1.90"}, "bader_charges_e": {"Si81": 3.23, "O85": -1.38, "C107": 1.15, "sum over the atoms from the gas": -0.19}, "gap_eV": {"r²SCAN+rVV10": 6.44, "HSE06-D3(BJ)": 7.58}, "dipole_e_Å": -0.97}, {"state": "the path's end", "is": "a minimum", "energy_eV": -0.86, "lengths_Å": {"Si81–C107": 1.9, "O85–C107": 1.35, "Si81–O85": 2.69}, "bonded_neighbours_Å": {"Si81": "F101 1.56, F105 1.59, O78 1.60, C107 1.90", "O85": "C107 1.35, Si61 1.62", "C107": "O85 1.35, F109 1.36, F108 1.38, Si81 1.90"}, "bader_charges_e": {"Si81": 3.16, "O85": -1.42, "C107": 1.22, "sum over the atoms from the gas": -0.1}, "gap_eV": {"r²SCAN+rVV10": 6.8, "HSE06-D3(BJ)": 7.96}, "dipole_e_Å": -1.03}]}, "structures": {"about": "Positions in Å of the reacting groups and the atoms that hold them, with the vacuum along +z. The minima and saddles are r²SCAN+rVV10's. The slab is periodic in its plane, so two bonded atoms may be printed a cell apart.", "the path's start": "Si61 7.40 14.00 11.82; O78 3.92 13.44 12.35; Si81 4.94 13.18 13.61; O85 6.40 13.30 12.89; F101 4.52 14.40 14.54; F105 4.40 11.71 14.03; C107 6.44 12.77 15.15; F108 7.11 13.67 15.77; F109 7.06 11.65 15.27", "the saddle": "Si61 7.46 14.03 11.80; O78 3.92 13.39 12.35; Si81 4.77 13.13 13.72; O85 6.40 13.34 12.87; F101 4.23 14.31 14.62; F105 4.23 11.66 14.10; C107 6.53 13.01 14.44; F108 7.18 14.02 14.99; F109 7.27 11.93 14.55", "the path's end": "Si61 7.52 14.00 11.79; O78 3.57 13.12 12.51; Si81 4.17 12.75 13.94; O85 6.57 13.17 12.82; F101 3.36 13.37 15.12; F105 4.17 11.17 14.13; C107 5.96 13.37 14.01; F108 5.96 14.72 14.32; F109 6.67 12.76 14.99"}, "run_times": ["search for the lowest product with the learned potential PET-MAD and D3(BJ), 2 runs (106 to 109 atoms): 309 to 623 s each on 16 vCPUs (AMD EPYC).", "relaxations with the learned potential PET-MAD and D3(BJ) (106 atoms): 180 s on 8 vCPUs (Intel Xeon).", "search for the step's paths with the learned potential PET-MAD and D3(BJ) (109 atoms): 2,480 s on 16 vCPUs (AMD EPYC).", "starts for a second search with the learned potential PET-MAD and D3(BJ) (109 atoms): 704 s on 8 vCPUs (AMD EPYC).", "searches for saddles and their ends with a learned potential, and not DFT (109 atoms): 46 s on one shared H100.", "single points on a second search's paths with the learned potential PET-MAD and D3(BJ) (109 atoms): 31 s on 4 vCPUs (Intel Xeon).", "first guesses at the step's saddles with the learned potential PET-MAD and D3(BJ) (109 atoms): 636 s on 16 vCPUs (AMD EPYC).", "relaxations with a learned potential, and not DFT (109 atoms): 48 s on one shared H100.", "checks of the proposed structures with the learned potential PET-MAD and D3(BJ) (109 atoms): 23 s on 8 vCPUs (AMD EPYC).", "single points of a molecule or a capped cluster in HSE06-D3(BJ), ωB97M-V, r²SCAN+rVV10, in a triple-zeta basis, in PySCF, 5 runs (3 to 13 atoms): 28 to 107 s each on 8 vCPUs (AMD EPYC, Intel Xeon).", "CCSD(T) of a molecule or a capped cluster in a triple-zeta basis, with MP2 in a quadruple-zeta one, in PySCF, 2 runs (3 to 10 atoms): 13 to 97 s each on 8 vCPUs (AMD EPYC, Intel Xeon).", "CCSD(T) of a molecule or a capped cluster in a triple-zeta basis, with MP2 in a quadruple-zeta one, in PySCF, 3 runs (13 atoms): 438 to 480 s each on 16 vCPUs (Intel Xeon)."]}